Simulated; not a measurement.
{"formula": "Cs2OsCl5F", "space_group": "I4mm", "property": "a calculation that gave no result", "of": {"calculation": "magnetocrystalline anisotropy", "settings": {"functional": "r2SCAN", "self-consistent": false}}, "method": {"name": "magnetocrystalline anisotropy, for the crystal as relaxed in r²SCAN+rVV10", "program": "dft"}, "notes": ["The remaining notes are on the crystal's structure and ground state.", "Without a U, the gap in r²SCAN+rVV10 of a compound with moments on an open d shell can be several times too narrow.", "With spin–orbit coupling a gap in r²SCAN+rVV10 is usually too narrow, so it needn't be nearer the real one than the gap without.", "The magnetic orders were compared without spin–orbit coupling, which is strong on Os, and can change which is lowest.", "r²SCAN+rVV10 can choose the wrong magnetic order, or give one to a crystal that really has none."], "caution": "The crystal's structure or ground state is in some doubt; see the notes after the results.", "structure": {"cell": {"a": 7.171, "c": 9.9}, "sites": [["Cs", "4b", 0, 0.5, 0], ["Os", "2a", 0, 0, 0.2459], ["Cl", "2a", 0, 0, 0.0132], ["Cl", "8c", 0.2325, 0.2325, 0.2509], ["F", "2a", 0, 0, 0.4396]], "relaxed_in": "r²SCAN+rVV10", "starting_structure": "a calculated one from the Alexandria database"}, "ground_state": {"method": "r²SCAN+rVV10", "program": "dft", "energy_above_hull_meV_per_atom": 5, "magnetic_order": "antiferromagnetic"}, "notes_on_the_results": {"notes": ["The anisotropy is not settled, since the spins' response to spin–orbit coupling could not be solved in second variation. Self-consistent runs, which don't need that response, weren't made.", "The remaining notes are on the crystal's structure and ground state.", "By the formula's charges, its Os has four 5d electrons, and in an octahedron spin–orbit coupling usually leaves such an ion with no moment (J = 0). So the real crystal may well have no moments on Os, and no order of them. In our tests K₂OsBr₆ and Ba₂YIrO₆ kept their moments even with the coupling, though both are really non-magnetic (Warzanowski et al., doi:10.1103/PhysRevB.108.125120, 2023; and Hammerath et al., arXiv:1707.06027, 2017)."]}, "run_times": {"this_calculation": ["r²SCAN single point with force-theorem magnetic anisotropy, stopped by an error (18 atoms, 32 k-points, spin-polarised): 53 s on 16 vCPUs (AMD EPYC).", "r²SCAN single point (18 atoms, 32 k-points, spin-polarised): 1.8 min on 4 vCPUs (Intel Xeon).", "pymatgen, Ewald sums of magnetic dipoles: 1 s on 4 vCPUs (AMD EPYC).", "Together these used 22 vCPU-minutes."]}}